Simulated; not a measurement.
{"formula": "Tl2H2S", "space_group": "C2/m", "property": "electric field gradients and quadrupole couplings", "method": {"name": "r²SCAN+rVV10", "program": "dft", "known_error": "In our tests on 74 crystals, 83 quadrupole couplings of various elements lay typically 10% from the measured ones, and within 25% four times in five, though small ones can be far off."}, "notes": ["The gradients are for atoms at rest. Vzz is the tensor's principal value of largest size. A coupling is the size of eQVzz/h, for the isotope's tabulated quadrupole moment Q (Stone, IAEA, INDC(NDS)-0833, 2021).", "Spin–orbit coupling is left out, which can move the gradients at and beside Tl. In our tests it moved some heavy elements' by next to nothing, and Bi's in Bi₂Se₃ by over half.", "We haven't compared a gradient at Tl with measurement, so the known error doesn't cover it.", "Our tests had no ²H.", "The remaining notes are on the crystal's structure and ground state.", "The gap in r²SCAN+rVV10 is typically 20 to 30% too narrow, by our tests.", "With spin–orbit coupling a gap in r²SCAN+rVV10 is usually too narrow, so it needn't be nearer the real one than the gap without."], "structure": {"cell": {"a": 6.895, "b": 3.986, "c": 9.838, "beta": 101.73}, "sites": [["Tl", "4i", 0.2803, 0, 0.8186], ["H", "4i", 0.4741, 0, 0.5298], ["S", "2a", 0, 0, 0]], "relaxed_in": "r²SCAN+rVV10", "starting_structure": "a calculated one from the Alexandria database"}, "values": {"sites": {"Tl": {"Vzz_1e21_V_per_m2": -13.5, "asymmetry": 0.02}, "H": {"Vzz_1e21_V_per_m2": 3.22, "asymmetry": 0.0, "isotope": "2H", "quadrupole_coupling_size_MHz": 0.223, "highest_NQR_line_MHz": 0.167}, "S": {"Vzz_1e21_V_per_m2": -0.26, "asymmetry": 0.61, "Vzz_axis": "at 64° to its shortest bond (to Tl)", "isotope": "33S", "quadrupole_coupling_size_MHz": 0.434, "highest_NQR_line_MHz": 0.23}}}, "ground_state": {"method": "r²SCAN+rVV10", "program": "dft", "energy_above_hull_meV_per_atom": 49, "magnetic_order": "none"}, "notes_on_the_results": {"notes": ["By Löwdin's projections, S's p orbital along the axis of Vzz holds 1.53 electrons, and the two across it 1.54 each on average. These counts move charge from anions to cations, so they compare only between sites with like neighbours, and to about 0.03 electron. In our tests an imbalance of under 0.2 electron followed the gradient poorly."]}, "run_times": {"this_property": ["r²SCAN+rVV10 single point with electric field gradients (5 atoms, 288 k-points): 15 s on 4 vCPUs (Intel Xeon).", "r²SCAN+rVV10 single point (5 atoms, 288 k-points): 9 s on 4 vCPUs (AMD EPYC).", "Together these used 96 vCPU-seconds."]}}